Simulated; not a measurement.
{"material": "amorphous SiO₂/largely crystalline HfO₂ with an oxide layer of 75% Yb and 25% Mg", "family": "dipole layers between amorphous silica and largely crystalline hafnia", "design": {"dopant": "Mg", "codopant": "Yb", "share": 75}, "added_cations_1e14_per_cm2": {"Mg": 1.81, "Yb": 5.44}, "method": "Learned potentials made this structure. NEP89 quenched the two films, and PET-MAD relaxed them, and then, with every mass set to 25 u, melted the middle of the stack at 5000 K, held it at 3200 K for 4.5 ps, cooled it to 1400 K in 9 ps and then to 100 K, and relaxed it. r²SCAN in VASP at 420 eV (PAW, Γ point, dipole correction) then relaxed it for up to 12 steps, towards 0.12 eV/Å. Atoms tagged 0 stayed where the potentials put them, and those tagged 2 moved as one body. A threshold shift is the vacuum step of a blank, which is the same stack with a layer of HfO₂, less this stack's. The learned potential is poor for open 4f shells, so it melted Lu in place of Yb, and only the DFT relaxation tells the two apart. There Yb is trivalent, with its 4f electrons held in the core, so their levels are left out of the gap. Our DFT code has no PAW file of Eu, Gd or Yb with 4f in the core, so VASP calculated these cells. The undoped ones are our DFT code's.", "check_against_measurements": "This method missed its check: for six elements, differences between mean shifts were 0.32 V off, where 0.25 was allowed and predicting no change gives 0.44. That supports a large change's direction, and not its size. The other quantities are unchecked. No measured shift was compared for Yb.", "limits": "There is no silicon channel, gate metal or fixed charge, and the layer was put at the interface by hand. The potentials have no explicit long-range electrostatics. PET-MAD's energies favour large dipoles more than r²SCAN's do, so it probably exaggerates differences between layers. The slab's free faces can set its gap. The melt's height is fixed by an assumed volume for each oxide, which the added thickness mostly repeats.", "note": "This is one small glass. Its step scatters from glass to glass by 0.6 to 1.2 V, depending on the layer, so only the mean of many is a prediction. A state's shares are of its weight inside VASP's PAW spheres, and another division would give other shares.", "zero_of_the_shifts": "The blank only adds HfO₂ to HfO₂, which should shift nothing, yet its vacuum step lies 0.26 ± 0.05 V from that of the stack with no layer, for an unknown cause. So the zero of these shifts is unsure by about that much, and those from the blank were mostly more negative than the measured ones.", "threshold_shift_of_all_cells_V": {"mean": -0.277, "standard_error": 0.067, "cells": 126, "mean_from_the_stack_with_no_layer": -0.003}, "r2SCAN": {"vacuum_step_hafnia_less_silica_eV": -2.173, "slab_gap_eV": 2.424, "highest_filled_state_shares": {"O": 0.96, "Si": 0.01, "Hf": 0.0, "Yb": 0.02, "Mg": 0.01}, "lowest_empty_state_shares": {"O": 0.14, "Si": 0.0, "Hf": 0.86, "Yb": 0.0, "Mg": 0.0}, "threshold_shift_V": 0.319, "largest_force_left_eV_per_angstrom": 0.223, "dopants": {"Mg": {"effective_coordination_number": 4.13, "oxygen_bond_angstrom": 1.988, "share_of_its_oxygens_on_Si": 0.62, "share_of_its_oxygens_on_Hf": 0.38}, "Yb": {"effective_coordination_number": 5.13, "oxygen_bond_angstrom": 2.192, "share_of_its_oxygens_on_Si": 0.44, "share_of_its_oxygens_on_Hf": 0.56}}, "Si_O_Si_bridges": 40, "oxygens_on_one_Si": 16, "O_O_bonds": 0}, "structure_from_the_learned_potentials": {"cell_angstrom": [10.5, 10.5, 29.0], "elements": "O O O O O O O O O O Si O O Si O Si O Si Si Si O O Si O Si Si O O O O O O O O O Si Si Si Si O O O O Si Si Si Si O O O O O O Si O Si Si Si O Si Si O O O Si O O O O O O O Hf O O Hf O O O Hf Hf O Hf O Hf Hf Hf Hf O Hf O O Hf O O O Hf Hf Hf O O O O O O O O O O O O Hf Hf O Hf Hf O O O Hf O O Hf O O O O O Hf O O O O O O Hf O O Hf O O O O Hf O O Yb Mg Yb O Yb Yb O O O O O Yb Mg O O O Yb", "tags": "0000001010011001100101110011100000010111111100110101001010111010101111111112112222111122112121221122222111122212112212111111212121221221221122221111111111111111111", "positions_angstrom": [[5.554, 1.892, 6.321], [6.562, 4.452, 5.813], [10.26, 9.547, 7.759], [0.335, 1.472, 8.878], [4.855, 10.169, 7.686], [3.696, 0.195, 5.345], [9.263, 4.815, 12.228], [0.95, 10.071, 5.432], [3.893, 3.226, 11.845], [6.982, 8.707, 7.787], [5.445, 3.518, 6.616], [6.06, 6.256, 12.401], [5.323, 8.809, 12.467], [2.313, 3.588, 6.249], [0.058, 5.784, 8.024], [4.272, 6.342, 9.515], [2.907, 9.604, 15.185], [0.138, 5.9, 6.41], [1.889, 1.726, 8.481], [4.796, 7.214, 12.291], [4.656, 7.613, 8.591], [2.852, 5.684, 8.949], [3.029, 8.24, 19.361], [7.856, 4.033, 10.081], [2.177, 0.62, 5.805], [10.296, 10.442, 9.087], [1.1, 7.354, 9.869], [0.838, 3.608, 13.086], [8.892, 2.223, 11.595], [8.821, 9.131, 5.728], [3.919, 3.954, 6.158], [5.776, 3.847, 8.206], [0.394, 7.495, 6.06], [2.238, 0.575, 7.414], [6.264, 9.827, 5.545], [5.642, 10.117, 11.47], [7.304, 8.705, 6.173], [3.268, 1.786, 11.379], [1.215, 5.866, 9.298], [10.275, 8.276, 11.929], [8.911, 0.081, 9.975], [5.714, 5.598, 9.757], [4.039, 6.862, 13.704], [0.486, 4.87, 12.16], [7.601, 5.665, 6.256], [6.919, 4.729, 9.01], [8.586, 0.625, 11.478], [7.086, 0.219, 11.911], [7.612, 5.646, 7.878], [1.094, 6.07, 13.053], [9.173, 5.46, 5.809], [9.559, 0.102, 12.698], [2.057, 3.175, 7.797], [10.387, 9.056, 6.216], [1.773, 6.622, 15.703], [5.102, 0.3, 6.202], [9.746, 9.024, 13.269], [5.566, 8.991, 8.552], [0.796, 4.865, 10.539], [1.78, 6.681, 17.287], [8.198, 3.693, 11.63], [7.103, 7.134, 5.719], [3.898, 6.847, 11.011], [1.957, 2.213, 5.383], [1.11, 8.52, 10.996], [1.336, 4.87, 5.899], [5.86, 9.435, 10.041], [0.888, 9.837, 10.094], [2.092, 1.208, 12.245], [2.344, 8.659, 11.972], [2.864, 1.756, 9.765], [4.553, 0.736, 11.495], [3.6, 2.96, 16.583], [6.637, 6.141, 15.026], [8.673, 7.01, 19.837], [1.31, 7.226, 22.122], [5.211, 4.616, 19.915], [1.735, 3.382, 16.07], [8.309, 5.861, 23.598], [10.06, 4.561, 23.227], [4.812, 1.977, 22.125], [4.812, 5.858, 23.594], [10.104, 8.441, 19.345], [8.039, 1.892, 19.95], [10.051, 2.953, 16.238], [6.581, 10.118, 19.566], [6.558, 9.81, 23.224], [6.562, 4.565, 23.225], [7.878, 4.624, 19.396], [6.417, 3.121, 19.31], [6.558, 8.338, 21.832], [10.094, 3.348, 18.325], [1.309, 1.976, 22.127], [1.488, 8.02, 20.074], [1.308, 8.666, 23.648], [8.308, 0.608, 23.602], [4.529, 10.154, 16.229], [9.753, 1.2, 19.044], [10.058, 9.812, 23.225], [3.061, 3.087, 21.841], [10.06, 3.088, 21.839], [8.307, 8.667, 23.644], [4.813, 3.418, 23.652], [5.902, 2.995, 17.47], [1.2, 1.554, 19.917], [2.913, 0.824, 17.345], [4.656, 1.606, 15.581], [4.806, 0.608, 23.597], [10.06, 8.337, 21.835], [3.06, 8.339, 21.835], [4.067, 7.025, 19.777], [8.309, 7.226, 22.12], [9.959, 5.057, 19.382], [5.976, 5.837, 17.65], [4.809, 7.226, 22.121], [3.061, 4.561, 23.227], [8.943, 1.343, 17.252], [1.31, 5.857, 23.596], [3.294, 3.1, 18.651], [6.554, 6.275, 19.41], [6.012, 0.218, 17.813], [2.914, 5.582, 17.73], [3.082, 1.143, 19.343], [4.267, 4.402, 15.209], [8.311, 3.418, 23.652], [8.624, 9.866, 19.573], [10.057, 5.809, 21.64], [2.482, 8.087, 17.796], [8.31, 1.975, 22.127], [5.012, 1.669, 20.038], [1.309, 3.415, 23.655], [3.052, 0.56, 21.641], [3.741, 9.671, 19.43], [3.06, 5.81, 21.641], [10.055, 0.559, 21.642], [3.2, 4.906, 19.618], [4.809, 8.666, 23.648], [6.557, 0.56, 21.641], [4.97, 6.163, 16.052], [1.275, 4.758, 20.012], [1.307, 0.607, 23.599], [6.561, 5.81, 21.638], [6.562, 3.088, 21.838], [3.058, 9.813, 23.226], [7.027, 3.74, 12.735], [0.279, 6.623, 18.106], [5.018, 4.404, 13.071], [1.317, 4.871, 14.739], [6.497, 8.319, 14.352], [8.188, 3.044, 15.287], [2.125, 7.937, 13.902], [8.259, 4.935, 14.352], [6.297, 10.233, 15.15], [8.445, 8.287, 13.785], [9.995, 4.834, 15.495], [0.264, 1.414, 15.142], [0.237, 9.909, 18.157], [1.144, 10.311, 16.111], [0.584, 1.68, 13.203], [6.363, 8.255, 19.224], [0.334, 9.098, 14.47], [5.028, 8.14, 16.064], [6.929, 1.566, 16.17]]}, "structure_after_r2SCAN": {"cell_angstrom": [10.5, 10.5, 29.0], "elements": "O O O O O O O O O O Si O O Si O Si O Si Si Si O O Si O Si Si O O O O O O O O O Si Si Si Si O O O O Si Si Si Si O O O O O O Si O Si Si Si O Si Si O O O Si O O O O O O O Hf O O Hf O O O Hf Hf O Hf O Hf Hf Hf Hf O Hf O O Hf O O O Hf Hf Hf O O O O O O O O O O O O Hf Hf O Hf Hf O O O Hf O O Hf O O O O O Hf O O O O O O Hf O O Hf O O O O Hf O O Yb Mg Yb O Yb Yb O O O O O Yb Mg O O O Yb", "tags": "0000001010011001100101110011100000010111111100110101001010111010101111111112112222111122112121221122222111122212112212111111212121221221221122221111111111111111111", "positions_angstrom": [[5.554, 1.892, 6.321], [6.562, 4.452, 5.813], [10.26, 9.547, 7.759], [0.335, 1.472, 8.878], [4.855, 10.169, 7.686], [3.696, 0.195, 5.345], [9.282, 4.776, 12.145], [0.95, 10.071, 5.432], [3.822, 3.367, 11.793], [6.982, 8.707, 7.787], [5.445, 3.518, 6.616], [6.098, 6.661, 12.318], [5.098, 8.974, 12.454], [2.313, 3.588, 6.249], [0.058, 5.784, 8.024], [4.277, 6.299, 9.459], [2.922, 9.465, 15.031], [0.138, 5.9, 6.41], [1.889, 1.726, 8.481], [4.67, 7.381, 12.185], [4.656, 7.613, 8.591], [2.873, 5.65, 8.86], [3.032, 8.16, 19.176], [7.894, 3.986, 10.008], [2.177, 0.62, 5.805], [10.296, 10.442, 9.087], [1.161, 7.329, 9.814], [0.798, 3.502, 12.983], [8.811, 2.18, 11.602], [8.821, 9.131, 5.728], [3.919, 3.954, 6.158], [5.776, 3.847, 8.206], [0.394, 7.495, 6.06], [2.238, 0.575, 7.414], [6.264, 9.827, 5.545], [5.606, 10.194, 11.452], [7.304, 8.705, 6.173], [3.307, 1.872, 11.355], [1.246, 5.834, 9.243], [10.449, 8.223, 11.951], [8.91, 0.057, 9.967], [5.726, 5.576, 9.782], [3.996, 6.798, 13.587], [0.498, 4.783, 12.063], [7.601, 5.665, 6.256], [6.919, 4.729, 9.01], [8.57, 0.576, 11.47], [7.104, 0.115, 11.929], [7.612, 5.646, 7.878], [1.14, 5.965, 12.95], [9.173, 5.46, 5.809], [9.577, 0.029, 12.656], [2.057, 3.175, 7.797], [10.387, 9.056, 6.216], [1.801, 6.522, 15.538], [5.102, 0.3, 6.202], [9.775, 8.958, 13.229], [5.566, 8.991, 8.552], [0.828, 4.809, 10.457], [1.765, 6.607, 17.118], [8.188, 3.678, 11.564], [7.103, 7.134, 5.719], [3.857, 6.701, 10.972], [1.957, 2.213, 5.383], [1.211, 8.497, 10.923], [1.336, 4.87, 5.899], [5.801, 9.457, 10.045], [0.905, 9.834, 10.083], [2.224, 1.175, 12.264], [2.493, 8.606, 11.857], [2.857, 1.775, 9.762], [4.702, 0.97, 11.403], [3.63, 2.843, 16.338], [6.526, 5.956, 14.812], [8.65, 6.921, 19.615], [1.284, 7.122, 21.864], [5.19, 4.492, 19.684], [1.748, 3.255, 15.912], [8.283, 5.756, 23.34], [10.034, 4.457, 22.969], [4.786, 1.873, 21.867], [4.786, 5.754, 23.336], [10.061, 8.362, 19.153], [8.027, 1.81, 19.74], [10.078, 2.86, 16.072], [6.534, 9.988, 19.312], [6.532, 9.706, 22.966], [6.536, 4.46, 22.967], [7.851, 4.537, 19.132], [6.414, 3.022, 19.07], [6.532, 8.233, 21.574], [10.084, 3.241, 18.151], [1.283, 1.871, 21.868], [1.47, 7.923, 19.855], [1.282, 8.562, 23.389], [8.282, 0.504, 23.343], [4.589, 10.054, 15.959], [9.732, 1.103, 18.84], [10.032, 9.708, 22.967], [3.035, 2.983, 21.582], [10.034, 2.983, 21.581], [8.281, 8.563, 23.386], [4.787, 3.313, 23.393], [5.922, 2.877, 17.232], [1.204, 1.476, 19.702], [2.966, 0.723, 17.136], [4.688, 1.509, 15.343], [4.78, 0.504, 23.339], [10.034, 8.233, 21.577], [3.034, 8.234, 21.577], [4.085, 6.946, 19.594], [8.283, 7.121, 21.862], [9.949, 4.961, 19.148], [5.878, 5.723, 17.444], [4.783, 7.122, 21.862], [3.035, 4.457, 22.969], [8.916, 1.261, 17.074], [1.284, 5.752, 23.337], [3.296, 3.002, 18.414], [6.52, 6.162, 19.168], [6.01, 0.116, 17.573], [2.909, 5.518, 17.564], [3.078, 1.065, 19.106], [4.176, 4.355, 15.007], [8.284, 3.314, 23.393], [8.577, 9.769, 19.34], [10.031, 5.704, 21.381], [2.483, 8.013, 17.609], [8.284, 1.871, 21.869], [4.993, 1.582, 19.8], [1.283, 3.311, 23.396], [3.026, 0.455, 21.382], [3.764, 9.586, 19.236], [3.034, 5.706, 21.382], [10.029, 0.455, 21.384], [3.188, 4.781, 19.391], [4.783, 8.562, 23.39], [6.531, 0.456, 21.382], [4.871, 6.1, 15.861], [1.258, 4.668, 19.776], [1.281, 0.503, 23.341], [6.535, 5.705, 21.379], [6.536, 2.984, 21.58], [3.032, 9.709, 22.967], [6.979, 3.877, 12.606], [0.264, 6.551, 17.912], [4.985, 4.627, 12.897], [1.374, 4.744, 14.604], [6.514, 8.139, 14.119], [8.247, 2.942, 15.072], [2.058, 7.85, 13.775], [8.279, 4.87, 14.268], [6.334, 10.117, 14.915], [8.506, 8.14, 13.704], [10.031, 4.753, 15.409], [0.286, 1.292, 15.046], [0.248, 9.846, 18.026], [1.223, 10.228, 16.019], [0.653, 1.58, 13.142], [6.366, 8.139, 18.954], [0.329, 9.024, 14.452], [5.076, 8.046, 15.864], [6.955, 1.45, 15.905]]}, "run_times": ["melt and quench of 2 cells with the learned potential PET-MAD, 64 runs (163 atoms): 2,110 to 5,695 s each on 4 vCPUs (AMD EPYC, Intel Xeon).", "r²SCAN relaxation in VASP, 128 runs (163 atoms): 940 to 15,876 s each on 16 vCPUs (AMD EPYC, Intel Xeon).", "HSE06 single point in VASP, 4 runs (163 atoms): 1,570 to 2,206 s each on 16 vCPUs (AMD EPYC)."]}